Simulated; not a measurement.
{"formula": "BaMnPuO6", "space_group": "P-31c", "property": "band gap", "method": {"name": "HSE06, without phonons or spin–orbit coupling", "program": "dft", "known_error": "We have no test on such magnets, and in our tests on four magnetic dioxides of actinides HSE06 missed the measured gap by 0.3 eV on average."}, "notes": ["Excitations within a partly filled d shell can absorb light far below this gap.", "Spin–orbit coupling, which is left out, splits a partly filled f shell, and may change this gap markedly.", "The remaining notes are on the crystal's structure and ground state.", "A partly filled 5f shell has several states in r²SCAN, and a calculation can end in one that is up to 0.1 eV per atom above the lowest, with another gap and another ranking of the magnetic orders.", "r²SCAN puts the filled 5f levels of plutonium too high and the empty ones too low, so the real gap may be much wider than r²SCAN's, as it was by 1.5 to 2 eV in our tests of three dioxides.", "r²SCAN can choose the wrong magnetic order, or give one to a crystal that really has none."], "caution": "The crystal's structure or ground state is in some doubt; see the notes after the results.", "values": {"band_gap_eV": 2.62, "gap_type": "direct", "valence_top_at": "M", "conduction_bottom_at": "M", "least_direct_gap_eV": 2.62, "band_gap_with_spin_orbit_eV": null}, "structure": {"cell": {"a": 5.296, "c": 11.513}, "sites": [["Ba", "2b", 0, 0, 0], ["Mn", "2c", "1/3", "2/3", 0.25], ["Pu", "2d", "2/3", "1/3", 0.25], ["O", "12i", 0.0217, 0.3877, 0.1561]], "relaxed_in": "r²SCAN", "starting_structure": "a calculated one from the Alexandria database"}, "ground_state": {"method": "r²SCAN", "program": "dft", "energy_above_hull_meV_per_atom": 72, "band_gap_eV": 0.91, "band_gap_with_spin_orbit_eV": 0.83, "magnetic_order": "ferromagnetic", "kind_of_order_is_decided_in_this_method": false}, "notes_on_the_results": {"notes": ["Both edges belong to the majority spin.", "HSE06 with spin–orbit coupling isn't set up here for magnets. The change that the coupling makes in r²SCAN would leave a gap of 2.54 eV, but what it does to this partly filled shell there needn't hold in HSE06.", "The remaining notes are on the crystal's structure and ground state.", "The ground state's moments on plutonium are the spins alone, without the orbital moments that spin–orbit coupling brings. The real moments on plutonium, and their order, may be quite different, or they may vanish.", "The magnetic order is undecided, since the lowest states are too close to rank with confidence.", "A distortion to a lower symmetry strains the crystal by up to 0.4% and shifts atoms by up to 0.06 Å, which is averaged out in the structure that is given."]}, "run_times": {"this_property": ["HSE06 single point with band energies, 2 runs (18 atoms, 30 k-points, bands at 5 k-points, spin-polarised): 6.8 to 8.0 min each on 16 vCPUs (Intel Xeon).", "PBEsol+U single point, 2 runs (18 atoms, 12 k-points, spin-polarised): 32 to 85 s each on 4 vCPUs (Intel Xeon).", "PBEsol+U search for the lowest filling of the orbitals (18 atoms, 12 k-points, spin-polarised, light settings): 2.3 min on 4 vCPUs (Intel Xeon).", "Together these used 4.2 vCPU-hours."]}}